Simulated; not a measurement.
{"formula": "YFe", "space_group": "Cmcm", "property": "magnetic ground state among collinear orders", "method": {"name": "r²SCAN", "program": "dft", "known_error": "On metals of V to Ni other than oxides and halides in our tests, it told rightly whether a magnet has a net moment or is an antiferromagnet in 82 of 96, made strong magnets' net moments 14% too large on average, and gave moments to 13 of 22 that have no magnetic order. Its competing phases and elements may have used any of our builds. Put on one zero, their energies agreed within 0.13 meV per atom in nine of ten, but about one magnetic run in fifty ended in another state."}, "notes": ["The moments are spins alone, and a site's is that within a sphere whose radius is about 0.4 of its atom's shortest bond.", "r²SCAN puts the magnetic metals Cr, Fe and Co too low in energy beside many of their compounds, so one that has been made can seem unstable, most of all where that element is among its competing phases.", "Plain r²SCAN's moments in the antiferromagnetic metals that we tested were about right where the measured ones are large, but 1 to 2 μB too high where those are about 2 μB or less. Plain r²SCAN also gives moments, small or large, to many metals that have no magnetic order."], "caution": "Some of these results are doubtful; see the notes after them.", "structure": {"cell": {"a": 3.883, "b": 11.034, "c": 4.119}, "sites": [["Y", "4c", 0, 0.1462, 0.25], ["Fe", "4c", 0, 0.4419, 0.25]], "relaxed_in": "r²SCAN", "starting_structure": "a calculated one from the Open Quantum Materials Database"}, "values": {"magnetic_order": "antiferromagnetic", "kind_of_order_is_decided_in_this_method": true, "net_moment_μB_per_formula_unit": 0.0, "site_moments_μB": {"Y": [0.26, -0.26], "Fe": [2.69, -2.69]}, "list_of_orders": [{"order": "the ground state's order (spins opposed in none of the Fe–Fe pairs at 2.41 Å, none at 3.85 Å, all at 5.17 Å and all at 5.96 Å)", "energy_meV_per_magnetic_atom": -58}, {"order": "parallel spins", "energy_meV_per_magnetic_atom": 0}, {"order": "spins opposed in none of the Fe–Fe pairs at 2.41 Å, all at 3.85 Å, half at 5.17 Å and half at 5.96 Å", "energy_meV_per_magnetic_atom": 72}, {"order": "spins opposed in half of the Fe–Fe pairs at 2.41 Å, none at 3.85 Å, half at 5.17 Å and none at 5.96 Å", "energy_meV_per_magnetic_atom": 123}, {"order": "spins opposed in all of the Fe–Fe pairs at 2.41 Å, none at 3.85 Å, none at 5.17 Å and all at 5.96 Å", "energy_meV_per_magnetic_atom": 276}]}, "ground_state": {"method": "r²SCAN", "program": "dft", "energy_above_hull_meV_per_atom": 126}, "notes_on_the_results": {"notes": ["By their coarse meshes of k-points, the list's energies can be several meV off.", "Spins are parallel out to 4.58 Å, and opposed in all of the Fe–Fe pairs at 5.09 Å and in none at 5.66 Å. The spins form alternating (100) layers, 1.9 Å apart.", "This is the lowest state found from 16 collinear starts. The list's distances and energies, per Fe, are from rougher runs with fewer k-points, on the structure relaxed from parallel spins. With the two compared states relaxed and with the full k-points, this state lies 66 meV per Fe below parallel spins. The list leaves out further states, from +141 up."]}}